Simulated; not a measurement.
{"reaction": "GaFCl2 → GaFCl + Cl", "what": "Loss of Cl from dichlorofluorogallium as a radical, in the gas", "about": "Each species is calculated as one uncharged molecule in vacuum, in its lowest form found, whatever its form in a real solid, liquid or vapour. Molecules are chosen to fill series, and some have never been made.", "series": ["Loss of Cl from MFCl2 as a radical, in the gas", "Loss of X from GaFX2 as a radical, in the gas", "Loss of Cl from GaCl2Z as a radical, in the gas", "Loss of Cl from GaClₙF₃₋ₙ as a radical, in the gas"], "method": {"program": "The DFT code, in Gaussian basis sets, with all electrons and scalar relativity (X2C).", "structures": "Shapes, conformers and spins were searched with the learned potential OrbMol-v2. The lowest few of each spin were then relaxed in PBE0-D3(BJ), which also gave the harmonic vibrations. That used x2c-TZVPPall on C and H, and the energies' basis on other atoms.", "energies": "Single points on those structures, each with a search for lower electronic states, in x2c-TZVPPall (quadruple zeta from K on) with added diffuse functions, and with no counterpoise correction. Open shells are unrestricted, and so is a singlet where that lowers it. Each species has the spin that is lowest in ωB97M-V, which is the main method. ωB97M(2) is a double hybrid.", "CCSD(T)": "On restricted Hartree–Fock orbitals, in x2c-TZVPPall, plus MP2's change on going to x2c-QZVPPall with added diffuse functions. Hf to Hg instead have cc-pwCVTZ-PP and cc-pwCVQZ-PP, with core potentials. The valence is correlated, with any shells just under it, and the rest is frozen. It isn't extrapolated to a complete basis.", "thermal_terms": "An ideal gas at 1 bar, of rigid rotors with PBE0-D3(BJ)'s unscaled harmonic vibrations. The entropy of modes under about 100 cm⁻¹ is damped by Grimme's formula. Only one conformer counts, so entropies and free energies of floppy molecules are rough. All the methods share these terms, and the spin–orbit shift.", "charges_and_bond_orders": "Intrinsic charges and spin populations come from the DFT code's own form of intrinsic atomic orbitals, and bond orders are Wiberg–Mayer indices in similar orbitals.", "spin_orbit_coupling": "Only degenerate radicals' first-order lowering is counted, from their PBE0 orbitals, or for a free atom from the DFT code's built-in PBE atom."}, "check_against_measurements": "This reaction counts as unchecked, as the check had too few cases like it. On 36 measured main-group bond enthalpies (nearly all to H, halogens or alkyls, and none of them to Ga or In), ωB97M-V is off by a mean of 10 kJ/mol (3.1%), and passes the marks that were set beforehand.", "check_of_the_search": "Of 139 random reactions that were searched again, with 2.5 times the effort and other random starts, 0 of 263 species and 2 of 32 saddles came out over 4 kJ/mol lower. The largest fall in a barrier was 41 kJ/mol (13%). The reaction enthalpies moved by a mean of 0.1 kJ/mol (0.04%). That leaves out 1 whose repeat hadn't ended.", "products_less_reactants": {"enthalpy_at_298_K_kJ_per_mol": {"ωB97M-V": 399.9, "PBE0-D3(BJ)": 395.4, "r²SCAN-D4": 396.7, "ωB97M(2)": 402.0, "CCSD(T)": 403.7}, "agreement": "The 5 values agree on its sign. They span 8 kJ/mol, or 2% of ωB97M-V's.", "its_parts_kJ_per_mol": {"ωB97M-V electronic energy": 406.4, "spin–orbit shift": -3.7, "PBE0-D3(BJ) zero-point energy": -5.2, "heating to 298 K": 2.4}, "PBE0-D3(BJ)_entropy_at_298_K_J_per_mol_K": 139, "ωB97M-V_Gibbs_energy_at_1_bar_kJ_per_mol": {"298 K": 359, "500 K": 330, "700 K": 302}, "D3(BJ)_dispersion's_part_of_PBE0's_value_kJ_per_mol": 3.8}, "the_broken_bond_in_PBE0-D3(BJ)": {"ligand": "Cl", "distances_Å": {"Ga–Cl": 2.094}, "bond_order": 1.02, "relaxed_force_constant_N_per_m": 280, "ligand's_intrinsic_charge_e": -0.28, "ligand's_Bader_charge_e": -0.53, "electronic_energy_to_part_the_unrelaxed_fragments_kJ_per_mol": 404, "their_relaxation_afterwards_kJ_per_mol": {"the rest": -3, "the ligand": 0}}, "ceilings_on_the_rate": {"method": "A rough ceiling, as no path was searched: the equilibrium constant, times the rate at which the two products would rejoin if every collision of hard spheres 5 Å across did so, and at most kT/h. A barrier to rejoining, a change of spin or the need to line up makes the real rate lower, perhaps by powers of ten. It's the forward rate alone, in the high-pressure limit, so a small molecule at a reactor's pressure can be far slower, and a surface far faster. The rates aren't checked against measurements, and an error of 10 kJ/mol changes one 8-fold at 300 °C. The methods share their entropies, whose error can be tenfold too, and isn't in the spread.", "200 °C": {"log10_of_the_rate_per_s": {"ωB97M-V": -27.0, "PBE0-D3(BJ)": -26.5, "r²SCAN-D4": -26.6, "ωB97M(2)": -27.2, "CCSD(T)": -27.4}, "spread_across_methods_in_powers_of_ten": 0.9, "in_ωB97M-V": {"set_by": "the products' parting", "ΔH_kJ_per_mol": 400, "log10_of_the_prefactor_of_exp(−ΔH/RT)_per_s": 17.1}}, "300 °C": {"log10_of_the_rate_per_s": {"ωB97M-V": -19.3, "PBE0-D3(BJ)": -18.9, "r²SCAN-D4": -19.0, "ωB97M(2)": -19.5, "CCSD(T)": -19.7}, "spread_across_methods_in_powers_of_ten": 0.8, "in_ωB97M-V": {"set_by": "the products' parting", "ΔH_kJ_per_mol": 400, "log10_of_the_prefactor_of_exp(−ΔH/RT)_per_s": 17.1}}, "400 °C": {"log10_of_the_rate_per_s": {"ωB97M-V": -13.9, "PBE0-D3(BJ)": -13.6, "r²SCAN-D4": -13.7, "ωB97M(2)": -14.1, "CCSD(T)": -14.2}, "spread_across_methods_in_powers_of_ten": 0.6, "in_ωB97M-V": {"set_by": "the products' parting", "ΔH_kJ_per_mol": 400, "log10_of_the_prefactor_of_exp(−ΔH/RT)_per_s": 17.1}}}, "species": [{"species": "GaFCl2", "name": "dichlorofluorogallium", "formula": "Cl2FGa", "spin": "singlet", "starts_relaxed": {"by the learned potential": 16, "by DFT, until clearly higher": 3}, "in_PBE0-D3(BJ)": {"bonds_to_the_centre": [{"ligand": "F", "count": 1, "distances_Å": {"Ga–F": 1.725}, "bond_order": 0.7, "relaxed_force_constant_N_per_m": 447, "ligand's_intrinsic_charge_e": -0.54}, {"ligand": "Cl", "count": 2, "distances_Å": {"Ga–Cl": 2.094}, "bond_order": 1.02, "relaxed_force_constant_N_per_m": 280, "ligand's_intrinsic_charge_e": -0.28}], "angles_degrees": {"Cl–Ga–Cl": [124], "Cl–Ga–F": [118]}, "centre's_charge_e": {"intrinsic": 1.1, "Bader": 1.77}, "dipole_moment_D": 0.91, "highest_filled_level_eV": -9.77, "orbital_gap_eV": 7.57, "zero_point_energy_kJ_per_mol": 12.3, "entropy_at_298_K_J_per_mol_K": 323, "strongest_harmonic_infrared_bands_[cm⁻¹,km/mol]": [[160, 22], [170, 24], [406, 8], [479, 98], [715, 95]], "atoms_Å": "Ga 0.000 0.000 0.000; F 0.359 1.021 -1.343; Cl 1.491 -0.299 1.439; Cl -1.903 -0.867 0.103"}}, {"species": "GaFCl", "name": "chlorofluorogallium", "formula": "ClFGa", "spin": "doublet", "⟨S²⟩_in_ωB97M-V": 0.753, "starts_relaxed": {"by the learned potential": 8, "by DFT, until clearly higher": 3}, "in_PBE0-D3(BJ)": {"bonds_to_the_centre": [{"ligand": "F", "count": 1, "distances_Å": {"Ga–F": 1.751}, "bond_order": 0.75, "relaxed_force_constant_N_per_m": 379, "ligand's_intrinsic_charge_e": -0.54}, {"ligand": "Cl", "count": 1, "distances_Å": {"Ga–Cl": 2.153}, "bond_order": 1.06, "relaxed_force_constant_N_per_m": 208, "ligand's_intrinsic_charge_e": -0.29}], "angles_degrees": {"Cl–Ga–F": [118]}, "centre's_charge_e": {"intrinsic": 0.83, "Bader": 1.25}, "centre's_intrinsic_spin_population": 0.73, "dipole_moment_D": 2.1, "highest_filled_level_eV": -7.46, "orbital_gap_eV": 3.18, "zero_point_energy_kJ_per_mol": 7.1, "entropy_at_298_K_J_per_mol_K": 297, "strongest_harmonic_infrared_bands_[cm⁻¹,km/mol]": [[145, 11], [386, 49], [657, 102]], "atoms_Å": "Ga 0.000 0.000 0.000; F 0.842 0.375 -1.489; Cl 0.949 -1.337 1.395"}}, {"species": "Cl", "name": "chlorine atom", "formula": "Cl", "smiles": "[Cl]", "spin": "doublet", "⟨S²⟩_in_ωB97M-V": 0.752}], "run_times": ["search over shapes, conformers and spins, with the learned potential OrbMol-v2, 2 runs (3 to 4 atoms): 11 to 13 s each on 4 vCPUs (AMD EPYC, Intel Xeon).", "PBE0-D3(BJ) relaxations and vibrations, in the DFT code, 3 runs (1 to 4 atoms): 5 to 112 s each on 4 vCPUs (AMD EPYC, Intel Xeon).", "single points in four functionals, with PBE0's charges and bond orders, in the DFT code, 3 runs (1 to 4 atoms): 7 to 40 s each on 4 vCPUs (AMD EPYC, Intel Xeon).", "CCSD(T) in a triple-zeta basis, and MP2 in a quadruple-zeta one, in the DFT code (4 atoms): 18 s on 8 vCPUs (AMD EPYC).", "CCSD(T) in a triple-zeta basis, and MP2 in a quadruple-zeta one, in the DFT code, 2 runs (1 to 3 atoms): 4 to 17 s each on 4 vCPUs (AMD EPYC).", "PBE0-D3(BJ) single points of the two unrelaxed fragments, in the DFT code (3 atoms): 7 s on 4 vCPUs (AMD EPYC)."]}